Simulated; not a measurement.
{"material": "amorphous Hf₀.₇Zr₀.₃O₁.₄₅N₀.₃₆ on GaN", "family": "amorphous insulators on GaN and silicon carbide", "design": {"channel": "GaN", "host": "Hf", "guest": "Zr", "share": 0.3, "nitrogen": 0.2}, "what": "one periodic stack of amorphous Hf₀.₇Zr₀.₃O₁.₄₅N₀.₃₆ and GaN(0001), with two interfaces", "formula": "Ga120Hf28Zr12H18N136O65", "method": "Quenched from the melt with the learned potential PET-MAD, and partly relaxed in r²SCAN with the channel's inner planes held. The barriers use this stack's line-up, HSE06 edges for the channel, and dielectric-dependent PBE0 edges for the vibrating glass. The channel is two mirrored halves, whose backs are capped with hydrogen and face each other across a gap.", "check_against_measurements": {"summary": "Barriers for holes were compared with 18 photoemission values from three groups, mostly of simple oxides on GaN. A change of insulator within one group's values was 0.63 eV off, against 1.03 eV for predicting no change, but among the metal oxides alone it was hardly better than predicting no change. Barriers for electrons failed the same check (1.6 eV off, no better than no change), and oxynitrides, the interface's own dipole and the other properties are unchecked.", "properties": {"barrier for holes": {"bar": "missed, with an error in a change of 0.63 eV, where 0.5 was allowed and predicting no change gives 1.03", "least_change_taken_as_resolved": "0.65 eV"}}, "failed": {"barrier for electrons": "an error in a change of 1.63 eV, against a bar of 0.50 and 1.60 for predicting no change"}}, "known_limit": "Against 12 measured cases on GaN and SiC, ten of this method's conduction edges were within about 0.8 eV, as often high as low. MgO's was about 3 eV too low, and that of an oxide of Al and Ti 1.5 eV too high. So a change in the barrier for electrons between insulators was no better than predicting none.", "caveats": ["By our own rule, a cell is partly crystallised if its cations' strongest Bragg peak is over half a perfect crystal's. Glassy ones have 0.15 to 0.4 of it, and some lie between.", "The hybrid's gaps of these glasses can miss those of real films by about 2 eV either way. Silica's is 9.9 eV against a measured 8.9 (Afanas'ev and Stesmans, 2000), and MgO's barriers on GaN are 2.3 eV for holes and 0.1 for electrons, against a measured 1.2 and 2.8 (Supardan and colleagues, 2019)."], "against_photoemission": "This very pair wasn't compared. In the check's HfO₂ on GaN, the barrier for holes is 0.31 eV above the median of 2 series of measurements (whose values span 1.3 eV). Nitrogen moves the valence edge, and this design may miss by another amount.", "quench_ps": 13.8, "partly_crystallised": false, "strongest_bragg_peak_of_the_cations": 0.282, "barriers_ev": {"electrons": 0.987, "holes": 0.323}, "r2scan_gap_at_one_k_point_ev": 2.343, "largest_force_left_ev_angstrom": 0.043, "structure_from_learned_potential": {"lattice_angstrom": [[9.567, 5.524, 0.0], [-9.567, 5.524, 0.0], [0.0, 0.0, 46.644]], "sites_fractional": [["Ga", 0.0044, 0.5007, 0.6007], ["Ga", 0.1757, 0.834, 0.603], ["Ga", 0.0054, 0.0023, 0.6001], ["Ga", 0.1668, 0.3318, 0.6019], ["Ga", 0.3396, 0.6693, 0.6034], ["Ga", 0.338, 0.1653, 0.6036], ["Ga", 0.5014, 0.4975, 0.6019], ["Ga", 0.6653, 0.8287, 0.6004], ["Ga", 0.5002, 0.9967, 0.6], ["Ga", 0.6706, 0.3359, 0.6009], ["Ga", 0.8358, 0.6648, 0.5997], ["Ga", 0.8362, 0.1643, 0.5985], ["N", 0.173, 0.6686, 0.588], ["N", 0.3367, 0.0013, 0.5874], ["N", 0.1718, 0.1683, 0.588], ["N", 0.335, 0.4992, 0.5888], ["N", 0.502, 0.832, 0.5871], ["N", 0.5029, 0.3325, 0.5883], ["N", 0.6668, 0.6625, 0.5871], ["N", 0.8345, 0.9952, 0.5872], ["N", 0.668, 0.1671, 0.5879], ["N", 0.8369, 0.4989, 0.5873], ["N", 0.0061, 0.8334, 0.5886], ["N", 0.0019, 0.3322, 0.5869], ["Ga", 0.1682, 0.6677, 0.5462], ["Ga", 0.3332, 0.0003, 0.5459], ["Ga", 0.1682, 0.1676, 0.5461], ["Ga", 0.3335, 0.5002, 0.5465], ["Ga", 0.4997, 0.8325, 0.5455], ["Ga", 0.4998, 0.333, 0.5462], ["Ga", 0.6661, 0.6656, 0.5455], ["Ga", 0.8334, 0.9988, 0.5453], ["Ga", 0.6663, 0.1668, 0.5457], ["Ga", 0.8339, 0.4995, 0.5455], ["Ga", 0.0016, 0.8335, 0.5461], ["Ga", 0.001, 0.3337, 0.5454], ["N", 0.0, 0.5, 0.5321], ["N", 0.1667, 0.8333, 0.5321], ["N", 0.0, 0.0, 0.5321], ["N", 0.1667, 0.3333, 0.5321], ["N", 0.3333, 0.6667, 0.5321], ["N", 0.3333, 0.1667, 0.5321], ["N", 0.5, 0.5, 0.5321], ["N", 0.6667, 0.8333, 0.5321], ["N", 0.5, 0.0, 0.5321], ["N", 0.6667, 0.3333, 0.5321], ["N", 0.8333, 0.6667, 0.5321], ["N", 0.8333, 0.1667, 0.5321], ["Ga", 0.0, 0.5, 0.4902], ["Ga", 0.1667, 0.8333, 0.4902], ["Ga", 0.0, 0.0, 0.4902], ["Ga", 0.1667, 0.3333, 0.4902], ["Ga", 0.3333, 0.6667, 0.4902], ["Ga", 0.3333, 0.1667, 0.4902], ["Ga", 0.5, 0.5, 0.4902], ["Ga", 0.6667, 0.8333, 0.4902], ["Ga", 0.5, 0.0, 0.4902], ["Ga", 0.6667, 0.3333, 0.4902], ["Ga", 0.8333, 0.6667, 0.4902], ["Ga", 0.8333, 0.1667, 0.4902], ["N", 0.1667, 0.6667, 0.4764], ["N", 0.3333, 1.0, 0.4764], ["N", 0.1667, 0.1667, 0.4764], ["N", 0.3333, 0.5, 0.4764], ["N", 0.5, 0.8333, 0.4764], ["N", 0.5, 0.3333, 0.4764], ["N", 0.6667, 0.6667, 0.4764], ["N", 0.8333, 1.0, 0.4764], ["N", 0.6667, 0.1667, 0.4764], ["N", 0.8333, 0.5, 0.4764], ["N", 0.0, 0.8333, 0.4764], ["N", 1.0, 0.3333, 0.4764], ["Ga", 0.1667, 0.6667, 0.4345], ["Ga", 0.3333, 1.0, 0.4345], ["Ga", 0.1667, 0.1667, 0.4345], ["Ga", 0.3333, 0.5, 0.4345], ["Ga", 0.5, 0.8333, 0.4345], ["Ga", 0.5, 0.3333, 0.4345], ["Ga", 0.6667, 0.6667, 0.4345], ["Ga", 0.8333, 1.0, 0.4345], ["Ga", 0.6667, 0.1667, 0.4345], ["Ga", 0.8333, 0.5, 0.4345], ["Ga", 0.0, 0.8333, 0.4345], ["Ga", 1.0, 0.3333, 0.4345], ["N", 0.0, 0.5, 0.4208], ["N", 0.1667, 0.8333, 0.4208], ["N", 0.0, 0.0, 0.4208], ["N", 0.1667, 0.3333, 0.4208], ["N", 0.3333, 0.6667, 0.4208], ["N", 0.3333, 0.1667, 0.4208], ["N", 0.5, 0.5, 0.4208], ["N", 0.6667, 0.8333, 0.4208], ["N", 0.5, 0.0, 0.4208], ["N", 0.6667, 0.3333, 0.4208], ["N", 0.8333, 0.6667, 0.4208], ["N", 0.8333, 0.1667, 0.4208], ["Ga", 0.0, 0.5, 0.3788], ["Ga", 0.1667, 0.8333, 0.3788], ["Ga", 0.0, 0.0, 0.3788], ["Ga", 0.1667, 0.3333, 0.3788], ["Ga", 0.3333, 0.6667, 0.3788], ["Ga", 0.3333, 0.1667, 0.3788], ["Ga", 0.5, 0.5, 0.3788], ["Ga", 0.6667, 0.8333, 0.3788], ["Ga", 0.5, 0.0, 0.3788], ["Ga", 0.6667, 0.3333, 0.3788], ["Ga", 0.8333, 0.6667, 0.3788], ["Ga", 0.8333, 0.1667, 0.3788], ["N", 0.1667, 0.6667, 0.3651], ["N", 0.3333, 1.0, 0.3651], ["N", 0.1667, 0.1667, 0.3651], ["N", 0.3333, 0.5, 0.3651], ["N", 0.5, 0.8333, 0.3651], ["N", 0.5, 0.3333, 0.3651], ["N", 0.6667, 0.6667, 0.3651], ["N", 0.8333, 1.0, 0.3651], ["N", 0.6667, 0.1667, 0.3651], ["N", 0.8333, 0.5, 0.3651], ["N", 0.0, 0.8333, 0.3651], ["N", 1.0, 0.3333, 0.3651], ["H", 0.3333, 1.0, 0.3432], ["H", 0.1667, 0.1667, 0.3432], ["H", 0.3333, 0.5, 0.3432], ["H", 0.5, 0.8333, 0.3432], ["H", 0.6667, 0.6667, 0.3432], ["H", 0.6667, 0.1667, 0.3432], ["H", 0.8333, 0.5, 0.3432], ["H", 0.0, 0.8333, 0.3432], ["H", 1.0, 0.3333, 0.3432], ["Ga", 0.0036, 0.5053, 0.0013], ["Ga", 0.1729, 0.8403, 0.9994], ["Ga", 0.999, 0.0029, 0.002], ["Ga", 0.1658, 0.3401, 0.0026], ["Ga", 0.3335, 0.6688, 0.9997], ["Ga", 0.3328, 0.1709, 0.0018], ["Ga", 0.504, 0.5036, 0.9984], ["Ga", 0.6628, 0.8335, 0.0014], ["Ga", 0.5012, 0.003, 0.9995], ["Ga", 0.6694, 0.3402, 0.0009], ["Ga", 0.8405, 0.6742, 0.9968], ["Ga", 0.831, 0.1661, 0.9987], ["N", 0.1686, 0.6724, 0.0138], ["N", 0.3368, 0.0054, 0.0137], ["N", 0.1661, 0.1712, 0.0143], ["N", 0.3378, 0.5034, 0.0137], ["N", 0.4981, 0.8368, 0.0142], ["N", 0.5006, 0.3361, 0.0136], ["N", 0.6716, 0.6702, 0.0128], ["N", 0.8311, 0.0016, 0.0141], ["N", 0.6665, 0.1696, 0.013], ["N", 0.8372, 0.5078, 0.0136], ["N", 0.0043, 0.8379, 0.013], ["N", 0.9958, 0.3336, 0.0143], ["Ga", 0.1673, 0.6677, 0.0556], ["Ga", 0.3339, 0.0001, 0.0557], ["Ga", 0.1666, 0.1672, 0.0563], ["Ga", 0.3351, 0.5011, 0.0556], ["Ga", 0.4995, 0.8338, 0.0558], ["Ga", 0.5005, 0.3344, 0.0557], ["Ga", 0.6678, 0.6668, 0.055], ["Ga", 0.8328, 0.0005, 0.0559], ["Ga", 0.6667, 0.1668, 0.0553], ["Ga", 0.8341, 0.5018, 0.0555], ["Ga", 0.0001, 0.8326, 0.0553], ["Ga", 0.9986, 0.3329, 0.056], ["N", 0.0, 0.5, 0.0694], ["N", 0.1667, 0.8333, 0.0694], ["N", 0.0, 0.0, 0.0694], ["N", 0.1667, 0.3333, 0.0694], ["N", 0.3333, 0.6667, 0.0694], ["N", 0.3333, 0.1667, 0.0694], ["N", 0.5, 0.5, 0.0694], ["N", 0.6667, 0.8333, 0.0694], ["N", 0.5, 0.0, 0.0694], ["N", 0.6667, 0.3333, 0.0694], ["N", 0.8333, 0.6667, 0.0694], ["N", 0.8333, 0.1667, 0.0694], ["Ga", 0.0, 0.5, 0.1114], ["Ga", 0.1667, 0.8333, 0.1114], ["Ga", 0.0, 0.0, 0.1114], ["Ga", 0.1667, 0.3333, 0.1114], ["Ga", 0.3333, 0.6667, 0.1114], ["Ga", 0.3333, 0.1667, 0.1114], ["Ga", 0.5, 0.5, 0.1114], ["Ga", 0.6667, 0.8333, 0.1114], ["Ga", 0.5, 0.0, 0.1114], ["Ga", 0.6667, 0.3333, 0.1114], ["Ga", 0.8333, 0.6667, 0.1114], ["Ga", 0.8333, 0.1667, 0.1114], ["N", 0.1667, 0.6667, 0.1251], ["N", 0.3333, 1.0, 0.1251], ["N", 0.1667, 0.1667, 0.1251], ["N", 0.3333, 0.5, 0.1251], ["N", 0.5, 0.8333, 0.1251], ["N", 0.5, 0.3333, 0.1251], ["N", 0.6667, 0.6667, 0.1251], ["N", 0.8333, 1.0, 0.1251], ["N", 0.6667, 0.1667, 0.1251], ["N", 0.8333, 0.5, 0.1251], ["N", 0.0, 0.8333, 0.1251], ["N", 1.0, 0.3333, 0.1251], ["Ga", 0.1667, 0.6667, 0.167], ["Ga", 0.3333, 1.0, 0.167], ["Ga", 0.1667, 0.1667, 0.167], ["Ga", 0.3333, 0.5, 0.167], ["Ga", 0.5, 0.8333, 0.167], ["Ga", 0.5, 0.3333, 0.167], ["Ga", 0.6667, 0.6667, 0.167], ["Ga", 0.8333, 1.0, 0.167], ["Ga", 0.6667, 0.1667, 0.167], ["Ga", 0.8333, 0.5, 0.167], ["Ga", 0.0, 0.8333, 0.167], ["Ga", 1.0, 0.3333, 0.167], ["N", 0.0, 0.5, 0.1808], ["N", 0.1667, 0.8333, 0.1808], ["N", 0.0, 0.0, 0.1808], ["N", 0.1667, 0.3333, 0.1808], ["N", 0.3333, 0.6667, 0.1808], ["N", 0.3333, 0.1667, 0.1808], ["N", 0.5, 0.5, 0.1808], ["N", 0.6667, 0.8333, 0.1808], ["N", 0.5, 0.0, 0.1808], ["N", 0.6667, 0.3333, 0.1808], ["N", 0.8333, 0.6667, 0.1808], ["N", 0.8333, 0.1667, 0.1808], ["Ga", 0.0, 0.5, 0.2227], ["Ga", 0.1667, 0.8333, 0.2227], ["Ga", 0.0, 0.0, 0.2227], ["Ga", 0.1667, 0.3333, 0.2227], ["Ga", 0.3333, 0.6667, 0.2227], ["Ga", 0.3333, 0.1667, 0.2227], ["Ga", 0.5, 0.5, 0.2227], ["Ga", 0.6667, 0.8333, 0.2227], ["Ga", 0.5, 0.0, 0.2227], ["Ga", 0.6667, 0.3333, 0.2227], ["Ga", 0.8333, 0.6667, 0.2227], ["Ga", 0.8333, 0.1667, 0.2227], ["N", 0.1667, 0.6667, 0.2364], ["N", 0.3333, 1.0, 0.2364], ["N", 0.1667, 0.1667, 0.2364], ["N", 0.3333, 0.5, 0.2364], ["N", 0.5, 0.8333, 0.2364], ["N", 0.5, 0.3333, 0.2364], ["N", 0.6667, 0.6667, 0.2364], ["N", 0.8333, 1.0, 0.2364], ["N", 0.6667, 0.1667, 0.2364], ["N", 0.8333, 0.5, 0.2364], ["N", 0.0, 0.8333, 0.2364], ["N", 1.0, 0.3333, 0.2364], ["H", 0.3333, 1.0, 0.2583], ["H", 0.1667, 0.1667, 0.2583], ["H", 0.3333, 0.5, 0.2583], ["H", 0.5, 0.8333, 0.2583], ["H", 0.6667, 0.6667, 0.2583], ["H", 0.6667, 0.1667, 0.2583], ["H", 0.8333, 0.5, 0.2583], ["H", 0.0, 0.8333, 0.2583], ["H", 1.0, 0.3333, 0.2583], ["O", 0.7789, 0.5209, 0.8511], ["O", 0.0227, 0.5081, 0.6394], ["Hf", 0.917, 0.618, 0.7694], ["O", 0.649, 0.1115, 0.8135], ["N", 0.9921, 0.8351, 0.6866], ["Zr", 0.9712, 0.9421, 0.7248], ["Hf", 0.3039, 0.1683, 0.7719], ["O", 0.7715, 0.419, 0.9104], ["O", 0.5573, 0.3731, 0.695], ["O", 0.2342, 0.2425, 0.8], ["Hf", 0.8508, 0.3417, 0.9414], ["N", 0.6855, 0.5931, 0.7748], ["O", 0.994, 0.108, 0.9112], ["O", 0.2598, 0.2103, 0.8711], ["Hf", 0.976, 0.179, 0.6694], ["Zr", 0.1603, 0.8346, 0.8153], ["Hf", 0.9235, 0.134, 0.7687], ["Hf", 0.6706, 0.1641, 0.6602], ["O", 0.4577, 0.743, 0.8556], ["O", 0.0051, 0.008, 0.6407], ["N", 0.3585, 0.6756, 0.6442], ["O", 0.5966, 0.5766, 0.897], ["N", 0.9927, 0.7874, 0.7433], ["O", 0.3049, 0.1596, 0.9613], ["O", 0.5262, 0.8131, 0.6948], ["O", 0.0349, 0.1695, 0.8495], ["Hf", 0.7339, 0.5101, 0.6704], ["N", 0.8511, 0.9874, 0.6911], ["Zr", 0.6433, 0.5024, 0.8207], ["O", 0.0732, 0.3696, 0.6939], ["O", 0.1062, 0.1199, 0.7494], ["N", 0.8042, 0.9318, 0.7489], ["Zr", 0.839, 0.8365, 0.6626], ["O", 0.1977, 0.4676, 0.8294], ["Hf", 0.1769, 0.9965, 0.6665], ["O", 0.8253, 0.6566, 0.6392], ["O", 0.4576, 0.2372, 0.9121], ["O", 0.6976, 0.366, 0.9615], ["O", 0.6585, 0.7986, 0.6398], ["O", 0.9398, 0.7522, 0.8066], ["O", 0.347, 0.4778, 0.6903], ["Hf", 0.6378, 0.7661, 0.8738], ["O", 0.5669, 0.8125, 0.7932], ["Zr", 0.1601, 0.1921, 0.9404], ["Hf", 0.5081, 0.6595, 0.6691], ["Hf", 0.8193, 0.9959, 0.939], ["N", 0.331, 0.663, 0.96], ["O", 0.0995, 0.6534, 0.7923], ["N", 0.8645, 0.6848, 0.9552], ["O", 0.1225, 0.6546, 0.9111], ["Zr", 0.3603, 0.046, 0.933], ["O", 0.9238, 0.2736, 0.7997], ["O", 0.4993, 0.4854, 0.6428], ["Zr", 0.5868, 0.4281, 0.7464], ["Zr", 0.0321, 0.4865, 0.8201], ["O", 0.3556, 0.6543, 0.9048], ["O", 0.048, 0.3193, 0.7458], ["O", 0.214, 0.8612, 0.6421], ["Hf", 0.5309, 0.9041, 0.8251], ["O", 0.8587, 0.8762, 0.8749], ["O", 0.2599, 0.9258, 0.6968], ["O", 0.154, 0.3419, 0.9621], ["O", 0.1954, 0.8678, 0.9591], ["Hf", 0.703, 0.0113, 0.7148], ["Zr", 0.2851, 0.7461, 0.8754], ["Hf", 0.474, 0.819, 0.9361], ["Hf", 0.7397, 0.8045, 0.7891], ["O", 0.685, 0.6566, 0.6856], ["N", 0.7672, 0.1673, 0.7493], ["N", 0.6968, 0.7014, 0.8331], ["O", 0.5475, 0.0445, 0.693], ["O", 0.2764, 0.3768, 0.9143], ["N", 0.0885, 0.645, 0.8515], ["O", 0.923, 0.6912, 0.8935], ["Hf", 0.0646, 0.7183, 0.7088], ["O", 0.9016, 0.346, 0.8525], ["O", 0.6835, 0.3398, 0.6425], ["O", 0.6919, 0.9677, 0.8527], ["O", 0.5372, 0.5008, 0.9597], ["O", 0.1537, 0.9832, 0.9133], ["O", 0.0933, 0.9143, 0.849], ["Hf", 0.4281, 0.374, 0.8915], ["O", 0.456, 0.4171, 0.8449], ["O", 0.9912, 0.0204, 0.9619], ["O", 0.1466, 0.331, 0.6419], ["N", 0.8151, 0.2061, 0.6916], ["Hf", 0.041, 0.7705, 0.9299], ["N", 0.524, 0.2743, 0.7773], ["Hf", 0.1989, 0.3177, 0.7209], ["O", 0.8206, 0.4461, 0.8006], ["Hf", 0.3803, 0.8633, 0.6736], ["O", 0.6496, 0.8469, 0.9617], ["O", 0.2537, 0.9819, 0.7859], ["O", 0.5144, 0.9926, 0.6398], ["Hf", 0.8913, 0.736, 0.8515], ["O", 0.8275, 0.1505, 0.6382], ["Hf", 0.196, 0.5156, 0.9326], ["Zr", 0.9386, 0.5041, 0.8829], ["O", 0.0163, 0.4952, 0.9611], ["O", 0.3698, 0.3396, 0.7418], ["O", 0.6548, 0.883, 0.9093], ["Hf", 0.3842, 0.3222, 0.6706], ["O", 0.8915, 0.5267, 0.6927], ["N", 0.1704, 0.1736, 0.6905], ["O", 0.4836, 0.9934, 0.9579], ["O", 0.3795, 0.9066, 0.9056], ["Hf", 0.065, 0.0384, 0.8776], ["Hf", 0.7053, 0.2565, 0.782], ["Hf", 0.9074, 0.3625, 0.7236], ["O", 0.2122, 0.6757, 0.6908], ["Hf", 0.2379, 0.3182, 0.8368], ["O", 0.997, 0.3885, 0.9097], ["Hf", 0.1724, 0.5202, 0.6624], ["Zr", 0.8496, 0.1493, 0.8363], ["N", 0.8147, 0.155, 0.957], ["Zr", 0.6923, 0.5279, 0.9358], ["O", 0.027, 0.5636, 0.7395], ["O", 0.8635, 0.0104, 0.805], ["O", 0.7645, 0.4139, 0.745], ["O", 0.3437, 0.8815, 0.8371], ["N", 0.3371, 0.1655, 0.6437]]}, "structure_after_r2scan": {"lattice_angstrom": [[9.567, 5.524, 0.0], [-9.567, 5.524, 0.0], [0.0, 0.0, 46.644]], "sites_fractional": [["Ga", 0.003, 0.4996, 0.6011], ["Ga", 0.1738, 0.8334, 0.603], ["Ga", 0.0032, 0.0015, 0.6003], ["Ga", 0.166, 0.3311, 0.6025], ["Ga", 0.3375, 0.6683, 0.6039], ["Ga", 0.3353, 0.164, 0.6036], ["Ga", 0.5001, 0.4973, 0.6021], ["Ga", 0.6632, 0.8278, 0.6008], ["Ga", 0.4981, 0.9956, 0.6001], ["Ga", 0.6687, 0.335, 0.6011], ["Ga", 0.8339, 0.6636, 0.6002], ["Ga", 0.8345, 0.1638, 0.5987], ["N", 0.171, 0.6676, 0.5881], ["N", 0.335, 0.0003, 0.5874], ["N", 0.1695, 0.1675, 0.588], ["N", 0.3337, 0.4987, 0.5889], ["N", 0.5005, 0.8311, 0.5872], ["N", 0.5013, 0.3321, 0.5884], ["N", 0.6656, 0.6623, 0.5873], ["N", 0.8324, 0.9945, 0.5874], ["N", 0.6665, 0.1665, 0.5879], ["N", 0.8356, 0.4981, 0.5875], ["N", 0.0041, 0.8327, 0.5888], ["N", 0.0012, 0.3313, 0.5872], ["Ga", 0.1681, 0.6676, 0.5465], ["Ga", 0.3331, 0.0003, 0.546], ["Ga", 0.1678, 0.1676, 0.5462], ["Ga", 0.3333, 0.5002, 0.5467], ["Ga", 0.4994, 0.8324, 0.5457], ["Ga", 0.4996, 0.333, 0.5464], ["Ga", 0.6659, 0.6656, 0.5457], ["Ga", 0.8331, 0.9986, 0.5455], ["Ga", 0.6661, 0.1668, 0.5457], ["Ga", 0.8338, 0.4996, 0.5457], ["Ga", 0.0014, 0.8333, 0.5463], ["Ga", 0.0012, 0.3338, 0.5457], ["N", 0.0, 0.5, 0.5321], ["N", 0.1667, 0.8333, 0.5321], ["N", 0.0, 0.0, 0.5321], ["N", 0.1667, 0.3333, 0.5321], ["N", 0.3333, 0.6667, 0.5321], ["N", 0.3333, 0.1667, 0.5321], ["N", 0.5, 0.5, 0.5321], ["N", 0.6667, 0.8333, 0.5321], ["N", 0.5, 0.0, 0.5321], ["N", 0.6667, 0.3333, 0.5321], ["N", 0.8333, 0.6667, 0.5321], ["N", 0.8333, 0.1667, 0.5321], ["Ga", 0.0, 0.5, 0.4902], ["Ga", 0.1667, 0.8333, 0.4902], ["Ga", 0.0, 0.0, 0.4902], ["Ga", 0.1667, 0.3333, 0.4902], ["Ga", 0.3333, 0.6667, 0.4902], ["Ga", 0.3333, 0.1667, 0.4902], ["Ga", 0.5, 0.5, 0.4902], ["Ga", 0.6667, 0.8333, 0.4902], ["Ga", 0.5, 0.0, 0.4902], ["Ga", 0.6667, 0.3333, 0.4902], ["Ga", 0.8333, 0.6667, 0.4902], ["Ga", 0.8333, 0.1667, 0.4902], ["N", 0.1667, 0.6667, 0.4764], ["N", 0.3333, 1.0, 0.4764], ["N", 0.1667, 0.1667, 0.4764], ["N", 0.3333, 0.5, 0.4764], ["N", 0.5, 0.8333, 0.4764], ["N", 0.5, 0.3333, 0.4764], ["N", 0.6667, 0.6667, 0.4764], ["N", 0.8333, 1.0, 0.4764], ["N", 0.6667, 0.1667, 0.4764], ["N", 0.8333, 0.5, 0.4764], ["N", 0.0, 0.8333, 0.4764], ["N", 1.0, 0.3333, 0.4764], ["Ga", 0.1667, 0.6667, 0.4345], ["Ga", 0.3333, 1.0, 0.4345], ["Ga", 0.1667, 0.1667, 0.4345], ["Ga", 0.3333, 0.5, 0.4345], ["Ga", 0.5, 0.8333, 0.4345], ["Ga", 0.5, 0.3333, 0.4345], ["Ga", 0.6667, 0.6667, 0.4345], ["Ga", 0.8333, 1.0, 0.4345], ["Ga", 0.6667, 0.1667, 0.4345], ["Ga", 0.8333, 0.5, 0.4345], ["Ga", 0.0, 0.8333, 0.4345], ["Ga", 1.0, 0.3333, 0.4345], ["N", 0.0, 0.5, 0.4208], ["N", 0.1667, 0.8333, 0.4208], ["N", 0.0, 0.0, 0.4208], ["N", 0.1667, 0.3333, 0.4208], ["N", 0.3333, 0.6667, 0.4208], ["N", 0.3333, 0.1667, 0.4208], ["N", 0.5, 0.5, 0.4208], ["N", 0.6667, 0.8333, 0.4208], ["N", 0.5, 0.0, 0.4208], ["N", 0.6667, 0.3333, 0.4208], ["N", 0.8333, 0.6667, 0.4208], ["N", 0.8333, 0.1667, 0.4208], ["Ga", 0.0, 0.5, 0.3788], ["Ga", 0.1667, 0.8333, 0.3788], ["Ga", 0.0, 0.0, 0.3788], ["Ga", 0.1667, 0.3333, 0.3788], ["Ga", 0.3333, 0.6667, 0.3788], ["Ga", 0.3333, 0.1667, 0.3788], ["Ga", 0.5, 0.5, 0.3788], ["Ga", 0.6667, 0.8333, 0.3788], ["Ga", 0.5, 0.0, 0.3788], ["Ga", 0.6667, 0.3333, 0.3788], ["Ga", 0.8333, 0.6667, 0.3788], ["Ga", 0.8333, 0.1667, 0.3788], ["N", 0.1667, 0.6667, 0.3651], ["N", 0.3333, 1.0, 0.3651], ["N", 0.1667, 0.1667, 0.3651], ["N", 0.3333, 0.5, 0.3651], ["N", 0.5, 0.8333, 0.3651], ["N", 0.5, 0.3333, 0.3651], ["N", 0.6667, 0.6667, 0.3651], ["N", 0.8333, 1.0, 0.3651], ["N", 0.6667, 0.1667, 0.3651], ["N", 0.8333, 0.5, 0.3651], ["N", 0.0, 0.8333, 0.3651], ["N", 1.0, 0.3333, 0.3651], ["H", 0.3333, 1.0, 0.3432], ["H", 0.1667, 0.1667, 0.3432], ["H", 0.3333, 0.5, 0.3432], ["H", 0.5, 0.8333, 0.3432], ["H", 0.6667, 0.6667, 0.3432], ["H", 0.6667, 0.1667, 0.3432], ["H", 0.8333, 0.5, 0.3432], ["H", 0.0, 0.8333, 0.3432], ["H", 1.0, 0.3333, 0.3432], ["Ga", 0.0012, 0.5031, 0.0012], ["Ga", 0.1698, 0.8373, 0.9991], ["Ga", 0.9964, 0.0004, 0.0018], ["Ga", 0.1636, 0.3376, 0.0023], ["Ga", 0.3312, 0.6662, 0.9996], ["Ga", 0.3296, 0.1681, 0.0013], ["Ga", 0.5023, 0.5015, 0.9983], ["Ga", 0.6604, 0.8315, 0.0014], ["Ga", 0.4984, 0.0008, 0.9992], ["Ga", 0.6672, 0.338, 0.001], ["Ga", 0.8376, 0.6712, 0.9966], ["Ga", 0.8288, 0.1637, 0.9987], ["N", 0.1664, 0.6702, 0.0138], ["N", 0.3341, 0.0031, 0.0135], ["N", 0.1636, 0.1689, 0.0143], ["N", 0.3358, 0.5008, 0.0136], ["N", 0.4959, 0.835, 0.0142], ["N", 0.4979, 0.3334, 0.0135], ["N", 0.6694, 0.6682, 0.0128], ["N", 0.8291, 0.9996, 0.0142], ["N", 0.664, 0.1673, 0.0131], ["N", 0.8352, 0.5057, 0.0138], ["N", 0.0021, 0.8357, 0.013], ["N", 0.9942, 0.3319, 0.0143], ["Ga", 0.1669, 0.6674, 0.0555], ["Ga", 0.3337, 0.0, 0.0555], ["Ga", 0.1663, 0.167, 0.0561], ["Ga", 0.3347, 0.5007, 0.0555], ["Ga", 0.4992, 0.8337, 0.0557], ["Ga", 0.4999, 0.3338, 0.0555], ["Ga", 0.6677, 0.6666, 0.0549], ["Ga", 0.8325, 0.0003, 0.0558], ["Ga", 0.6662, 0.1664, 0.0552], ["Ga", 0.834, 0.5017, 0.0554], ["Ga", 0.9998, 0.8325, 0.0551], ["Ga", 0.9984, 0.3327, 0.0559], ["N", 0.0, 0.5, 0.0694], ["N", 0.1667, 0.8333, 0.0694], ["N", 0.0, 0.0, 0.0694], ["N", 0.1667, 0.3333, 0.0694], ["N", 0.3333, 0.6667, 0.0694], ["N", 0.3333, 0.1667, 0.0694], ["N", 0.5, 0.5, 0.0694], ["N", 0.6667, 0.8333, 0.0694], ["N", 0.5, 0.0, 0.0694], ["N", 0.6667, 0.3333, 0.0694], ["N", 0.8333, 0.6667, 0.0694], ["N", 0.8333, 0.1667, 0.0694], ["Ga", 0.0, 0.5, 0.1114], ["Ga", 0.1667, 0.8333, 0.1114], ["Ga", 0.0, 0.0, 0.1114], ["Ga", 0.1667, 0.3333, 0.1114], ["Ga", 0.3333, 0.6667, 0.1114], ["Ga", 0.3333, 0.1667, 0.1114], ["Ga", 0.5, 0.5, 0.1114], ["Ga", 0.6667, 0.8333, 0.1114], ["Ga", 0.5, 0.0, 0.1114], ["Ga", 0.6667, 0.3333, 0.1114], ["Ga", 0.8333, 0.6667, 0.1114], ["Ga", 0.8333, 0.1667, 0.1114], ["N", 0.1667, 0.6667, 0.1251], ["N", 0.3333, 1.0, 0.1251], ["N", 0.1667, 0.1667, 0.1251], ["N", 0.3333, 0.5, 0.1251], ["N", 0.5, 0.8333, 0.1251], ["N", 0.5, 0.3333, 0.1251], ["N", 0.6667, 0.6667, 0.1251], ["N", 0.8333, 1.0, 0.1251], ["N", 0.6667, 0.1667, 0.1251], ["N", 0.8333, 0.5, 0.1251], ["N", 0.0, 0.8333, 0.1251], ["N", 1.0, 0.3333, 0.1251], ["Ga", 0.1667, 0.6667, 0.167], ["Ga", 0.3333, 1.0, 0.167], ["Ga", 0.1667, 0.1667, 0.167], ["Ga", 0.3333, 0.5, 0.167], ["Ga", 0.5, 0.8333, 0.167], ["Ga", 0.5, 0.3333, 0.167], ["Ga", 0.6667, 0.6667, 0.167], ["Ga", 0.8333, 1.0, 0.167], ["Ga", 0.6667, 0.1667, 0.167], ["Ga", 0.8333, 0.5, 0.167], ["Ga", 0.0, 0.8333, 0.167], ["Ga", 1.0, 0.3333, 0.167], ["N", 0.0, 0.5, 0.1808], ["N", 0.1667, 0.8333, 0.1808], ["N", 0.0, 0.0, 0.1808], ["N", 0.1667, 0.3333, 0.1808], ["N", 0.3333, 0.6667, 0.1808], ["N", 0.3333, 0.1667, 0.1808], ["N", 0.5, 0.5, 0.1808], ["N", 0.6667, 0.8333, 0.1808], ["N", 0.5, 0.0, 0.1808], ["N", 0.6667, 0.3333, 0.1808], ["N", 0.8333, 0.6667, 0.1808], ["N", 0.8333, 0.1667, 0.1808], ["Ga", 0.0, 0.5, 0.2227], ["Ga", 0.1667, 0.8333, 0.2227], ["Ga", 0.0, 0.0, 0.2227], ["Ga", 0.1667, 0.3333, 0.2227], ["Ga", 0.3333, 0.6667, 0.2227], ["Ga", 0.3333, 0.1667, 0.2227], ["Ga", 0.5, 0.5, 0.2227], ["Ga", 0.6667, 0.8333, 0.2227], ["Ga", 0.5, 0.0, 0.2227], ["Ga", 0.6667, 0.3333, 0.2227], ["Ga", 0.8333, 0.6667, 0.2227], ["Ga", 0.8333, 0.1667, 0.2227], ["N", 0.1667, 0.6667, 0.2364], ["N", 0.3333, 1.0, 0.2364], ["N", 0.1667, 0.1667, 0.2364], ["N", 0.3333, 0.5, 0.2364], ["N", 0.5, 0.8333, 0.2364], ["N", 0.5, 0.3333, 0.2364], ["N", 0.6667, 0.6667, 0.2364], ["N", 0.8333, 1.0, 0.2364], ["N", 0.6667, 0.1667, 0.2364], ["N", 0.8333, 0.5, 0.2364], ["N", 0.0, 0.8333, 0.2364], ["N", 1.0, 0.3333, 0.2364], ["H", 0.3333, 1.0, 0.2583], ["H", 0.1667, 0.1667, 0.2583], ["H", 0.3333, 0.5, 0.2583], ["H", 0.5, 0.8333, 0.2583], ["H", 0.6667, 0.6667, 0.2583], ["H", 0.6667, 0.1667, 0.2583], ["H", 0.8333, 0.5, 0.2583], ["H", 0.0, 0.8333, 0.2583], ["H", 1.0, 0.3333, 0.2583], ["O", 0.7677, 0.5095, 0.8511], ["O", 0.0195, 0.5001, 0.6397], ["Hf", 0.907, 0.6089, 0.7693], ["O", 0.6385, 0.103, 0.8135], ["N", 0.9856, 0.8317, 0.6869], ["Zr", 0.9615, 0.9344, 0.7252], ["Hf", 0.292, 0.1585, 0.7716], ["O", 0.7631, 0.4083, 0.9105], ["O", 0.5437, 0.3692, 0.6946], ["O", 0.2252, 0.2284, 0.8012], ["Hf", 0.8462, 0.3365, 0.9414], ["N", 0.6758, 0.5839, 0.7757], ["O", 0.9862, 0.0994, 0.9112], ["O", 0.2478, 0.2024, 0.8725], ["Hf", 0.9684, 0.1753, 0.6697], ["Zr", 0.1505, 0.8249, 0.8152], ["Hf", 0.9149, 0.1265, 0.7688], ["Hf", 0.6642, 0.1615, 0.6601], ["O", 0.4486, 0.7348, 0.8553], ["O", 0.9992, 0.0051, 0.6409], ["N", 0.3531, 0.6746, 0.6447], ["O", 0.5887, 0.5694, 0.8973], ["N", 0.9801, 0.7779, 0.7434], ["O", 0.2952, 0.1516, 0.9614], ["O", 0.5175, 0.8089, 0.6956], ["O", 0.0235, 0.1578, 0.8495], ["Hf", 0.7208, 0.5054, 0.6704], ["N", 0.8435, 0.9837, 0.6914], ["Zr", 0.6318, 0.4926, 0.8206], ["O", 0.0643, 0.3647, 0.6943], ["O", 0.0953, 0.1118, 0.7501], ["N", 0.7941, 0.924, 0.7492], ["Zr", 0.8337, 0.834, 0.6628], ["O", 0.1873, 0.4569, 0.8298], ["Hf", 0.1704, 0.993, 0.6668], ["O", 0.8183, 0.6528, 0.6395], ["O", 0.4475, 0.2303, 0.9125], ["O", 0.6951, 0.3626, 0.9619], ["O", 0.6529, 0.7974, 0.6401], ["O", 0.9321, 0.7424, 0.807], ["O", 0.3389, 0.4786, 0.6907], ["Hf", 0.6284, 0.7577, 0.8735], ["O", 0.554, 0.8015, 0.7933], ["Zr", 0.1529, 0.186, 0.9397], ["Hf", 0.5033, 0.6589, 0.6697], ["Hf", 0.8133, 0.991, 0.9387], ["N", 0.3264, 0.6569, 0.96], ["O", 0.0911, 0.6445, 0.7923], ["N", 0.8597, 0.6785, 0.9553], ["O", 0.1166, 0.646, 0.9109], ["Zr", 0.3508, 0.0375, 0.9325], ["O", 0.9164, 0.2648, 0.7999], ["O", 0.4964, 0.4859, 0.643], ["Zr", 0.5758, 0.4209, 0.7466], ["Zr", 0.023, 0.4767, 0.8195], ["O", 0.3512, 0.6491, 0.905], ["O", 0.039, 0.3124, 0.7462], ["O", 0.2085, 0.8589, 0.6423], ["Hf", 0.5204, 0.8961, 0.825], ["O", 0.8489, 0.8648, 0.8753], ["O", 0.2531, 0.9231, 0.697], ["O", 0.1482, 0.3346, 0.9622], ["O", 0.1873, 0.8591, 0.9592], ["Hf", 0.6929, 0.0048, 0.7146], ["Zr", 0.2771, 0.7383, 0.875], ["Hf", 0.4685, 0.8137, 0.9358], ["Hf", 0.7275, 0.7965, 0.7884], ["O", 0.6795, 0.6564, 0.6861], ["N", 0.7591, 0.1604, 0.7496], ["N", 0.6877, 0.6919, 0.8333], ["O", 0.5394, 0.0417, 0.6929], ["O", 0.2712, 0.3729, 0.9147], ["N", 0.078, 0.6356, 0.8515], ["O", 0.9116, 0.6783, 0.894], ["Hf", 0.0532, 0.7098, 0.7086], ["O", 0.8928, 0.3363, 0.8526], ["O", 0.6771, 0.337, 0.6426], ["O", 0.6809, 0.9589, 0.8527], ["O", 0.5361, 0.4986, 0.9599], ["O", 0.1447, 0.9733, 0.9133], ["O", 0.0839, 0.9034, 0.8494], ["Hf", 0.4204, 0.3673, 0.8913], ["O", 0.4445, 0.407, 0.8455], ["O", 0.9844, 0.0157, 0.9621], ["O", 0.1523, 0.3296, 0.6427], ["N", 0.8066, 0.1997, 0.6918], ["Hf", 0.0348, 0.7616, 0.9294], ["N", 0.5133, 0.2672, 0.7776], ["Hf", 0.1922, 0.3163, 0.7213], ["O", 0.8125, 0.4361, 0.8006], ["Hf", 0.3726, 0.8613, 0.6736], ["O", 0.645, 0.8439, 0.9621], ["O", 0.2454, 0.974, 0.7862], ["O", 0.509, 0.991, 0.6398], ["Hf", 0.8807, 0.7241, 0.8515], ["O", 0.8233, 0.1503, 0.6383], ["Hf", 0.192, 0.5104, 0.9322], ["Zr", 0.9286, 0.4926, 0.8824], ["O", 0.0108, 0.4908, 0.9613], ["O", 0.3596, 0.3354, 0.7429], ["O", 0.6484, 0.8768, 0.9093], ["Hf", 0.3695, 0.3195, 0.6695], ["O", 0.8783, 0.5216, 0.6928], ["N", 0.1638, 0.1703, 0.6912], ["O", 0.4759, 0.9879, 0.958], ["O", 0.3712, 0.8989, 0.9058], ["Hf", 0.0541, 0.0277, 0.8771], ["Hf", 0.6939, 0.2483, 0.7817], ["Hf", 0.8969, 0.3538, 0.7239], ["O", 0.2046, 0.6724, 0.6911], ["Hf", 0.2268, 0.3076, 0.8372], ["O", 0.9909, 0.381, 0.9099], ["Hf", 0.1691, 0.5173, 0.6633], ["Zr", 0.8389, 0.1393, 0.8359], ["N", 0.8109, 0.1504, 0.9573], ["Zr", 0.6878, 0.5227, 0.9351], ["O", 0.0164, 0.556, 0.7396], ["O", 0.8514, 0.0007, 0.805], ["O", 0.7527, 0.4046, 0.7451], ["O", 0.3342, 0.874, 0.8377], ["N", 0.3291, 0.1625, 0.6436]]}, "definitions": "The barrier for holes is the channel's valence edge less the insulator's, and that for electrons is the insulator's conduction edge less the channel's. By our own rule, the glass's valence edge passes over one filled level for every 20 anions, which in oxides usually puts it 0.2 to 0.7 eV under the highest, and with nitrogen can put it further. Its conduction edge passes over up to as many empty levels that are spread over fewer than ten atoms.", "run_times": ["r²SCAN and HSE06 on the channel's crystal (4 atoms): 11 s on 16 vCPUs (Intel Xeon).", "melt, quench and vibrations of the glass with PET-MAD, 6 runs (104 atoms): 1,671 to 1,793 s each on 4 vCPUs (AMD EPYC).", "r²SCAN relaxation of the glass in the DFT code, 6 runs (104 atoms): 135 to 798 s each on 16 vCPUs (AMD EPYC, Intel Xeon).", "levels of the glass in the DFT code, once with HSE06 and twice with dielectric-dependent PBE0, 6 runs (104 atoms): 417 to 1,026 s each on 16 vCPUs (AMD EPYC, Intel Xeon).", "melt and quench of the insulator on the channel with PET-MAD, 10 runs (289 atoms): 794 to 3,330 s each on 16 vCPUs (AMD EPYC, Intel Xeon).", "r²SCAN relaxation of the stack in the DFT code, 10 runs (379 atoms): 607 to 1,836 s each on 16 vCPUs (AMD EPYC, Intel Xeon)."]}